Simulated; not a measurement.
{"formula": "C40H28O2P2", "space_group": "P-1", "property": "spin–orbit splittings at the band edges", "method": {"name": "r²SCAN with spin–orbit coupling", "program": "dft", "known_error": "In our tests on 11 semiconductors with no atom heavier than tellurium, r²SCAN's split-off energies were typically 5% under the measured ones (in Carrier and Wei, arXiv:cond-mat/0403409), while its gaps are usually too narrow, and its spin splittings have had only one test against measurement (Sakano et al., arXiv:1205.3005)."}, "notes": ["The bands, and so the gap, were made self-consistent with spin–orbit coupling, with no atom moved.", "The crystal has an inversion, which with time reversal keeps every level twofold, so no band's spins are split.", "Coordinates of k are in the reciprocal axes of the conventional cell.", "The remaining notes are on the crystal's structure and ground state.", "In a crystal of molecules, the gap in r²SCAN+rVV10 was typically 35 to 45% narrower than by G₀W₀ in our tests."], "structure": {"cell": {"a": 9.011, "b": 9.281, "c": 9.926, "alpha": 66.85, "beta": 71.88, "gamma": 77.66}, "sites": [["C", "2i", 0.024, 0.2577, 0.4311], ["C", "2i", 0.0798, 0.4896, 0.4603], ["C", "2i", 0.095, 0.8723, 0.8828], ["C", "2i", 0.1286, 0.7229, 0.4928], ["C", "2i", 0.1344, 0.3616, 0.4058], ["C", "2i", 0.1737, 0.8048, 0.9971], ["C", "2i", 0.1854, 0.5965, 0.4365], ["C", "2i", 0.1794, 0.9118, 0.7317], ["C", "2i", 0.1884, 0.4517, 0.8823], ["C", "2i", 0.2194, 0.3462, 0.8065], ["C", "2i", 0.2304, 0.4063, 0.0179], ["C", "2i", 0.2892, 0.1941, 0.8674], ["C", "2i", 0.2945, 0.3429, 0.3292], ["C", "2i", 0.3015, 0.2546, 0.0791], ["C", "2i", 0.3284, 0.1479, 0.0041], ["C", "2i", 0.3431, 0.5731, 0.3617], ["C", "2i", 0.3368, 0.7777, 0.9606], ["C", "2i", 0.3419, 0.8848, 0.6947], ["C", "2i", 0.3961, 0.4483, 0.3094], ["C", "2i", 0.4219, 0.8186, 0.8092], ["H", "2i", 0.0319, 0.1056, 0.0885], ["H", "2i", 0.0652, 0.1596, 0.3909], ["H", "2i", 0.1083, 0.774, 0.115], ["H", "2i", 0.1197, 0.9659, 0.6415], ["H", "2i", 0.1325, 0.5696, 0.8358], ["H", "2i", 0.2096, 0.8054, 0.4714], ["H", "2i", 0.1884, 0.3819, 0.7], ["H", "2i", 0.2075, 0.4893, 0.0757], ["H", "2i", 0.312, 0.1118, 0.8087], ["H", "2i", 0.3782, 0.0282, 0.0547], ["H", "2i", 0.3973, 0.7261, 0.0503], ["H", "2i", 0.4047, 0.9176, 0.5761], ["H", "2i", 0.4238, 0.6539, 0.3451], ["H", "2i", 0.5188, 0.4334, 0.2513], ["P", "2i", 0.3667, 0.1876, 0.2503], ["O", "2i", 0.3184, 0.029, 0.3557]], "relaxed_in": "r²SCAN+rVV10", "starting_structure": "a measured one from the Crystallography Open Database"}, "values": {"r²SCAN_gap_without_the_coupling_eV": 2.47, "r²SCAN_gap_with_the_coupling_eV": 2.47, "valence_top_at": "zone-boundary point k = (0.5, 0.5, 0)", "conduction_bottom_at": "zone-boundary point k = (0.5, 0.5, 0)", "valence_spin_splitting_meV": 0, "valence_spin_splitting_coefficient_α_eV_Å": 0, "conduction_spin_splitting_meV": 0, "conduction_spin_splitting_coefficient_α_eV_Å": 0}, "ground_state": {"method": "r²SCAN+rVV10", "program": "dft", "energy_above_hull_meV_per_atom": 158, "magnetic_order": "none"}, "notes_on_the_results": {"notes": ["Without the coupling, neither edge is a threefold level that lies clear of the other bands, so no split-off energy is given."]}, "run_times": {"this_property": ["r²SCAN single point, 2 runs (72 atoms): 14 s (12 k-points) and 41 s (4×4×4 k-mesh) on 16 vCPUs (Intel Xeon).", "r²SCAN single point with band energies, 3 runs (72 atoms, 12 k-points): from 24 s (bands at 24 k-points) to 48 s (bands at 45 k-points) on 16 vCPUs (Intel Xeon), summing to 1.7 min.", "r²SCAN+SOC single point with band energies (72 atoms, 12 k-points, with a search for the band edges over many further k-points): 58 s on 16 vCPUs (Intel Xeon).", "Together these used 57 vCPU-minutes."]}}